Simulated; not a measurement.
{"formula": "Ba2ZnSe3", "space_group": "Pnma", "property": "surface energy and band edges", "of": {"face": "(0 0 1)", "terminations": ["Ba, with Se at 0.26 Å beneath it as cut", "Zn, with Se at 0.60 Å beneath it as cut"]}, "method": {"name": "r²SCAN+rVV10 on a slab, with HSE06 for the band edges that are marked so", "program": "dft", "known_error": "In our tests on ten faces, ionisation energies were on average 0.4 eV off in HSE06 and 0.8 in r²SCAN, and up to 1.1 and 1.7 too low (MgO), and seven faces' affinities 0.3 and 0.4 eV off on average, and up to 0.9 and 1.2; the surface energy is untested."}, "notes": ["The band edges are the crystal's own, and leave out the face's states in the gap, which either side may hold.", "The cut breaks 10.0 Ba–Se (3.29 to 3.38 Å) and 2.5 Zn–Se (2.46 Å) bonds per nm², for the two new faces together.", "The slab's two sides differ, so its energy and stress are their means, and any pair of numbers is in the order of the terminations.", "The slab is bare and stoichiometric. A learned potential (PET-OMat) chose its cut and starting positions, from which r²SCAN+rVV10 relaxed it, with its middle held. A reconstruction may have been missed.", "The remaining notes are on the crystal's structure and ground state.", "The gap in r²SCAN+rVV10 is typically 20 to 30% too narrow, by our tests."], "structure": {"cell": {"a": 9.105, "b": 4.402, "c": 17.648}, "sites": [["Ba", "4c", 0.0816, 0.25, 0.2121], ["Ba", "4c", 0.2505, 0.25, 0.9562], ["Zn", "4c", 0.1372, 0.25, 0.6355], ["Se", "4c", 0.1823, 0.25, 0.7731], ["Se", "4c", 0.375, 0.25, 0.5708], ["Se", "4c", 0.4934, 0.25, 0.1017]], "relaxed_in": "r²SCAN+rVV10", "starting_structure": "a calculated one from the Materials Project", "slab": {"atoms": 48, "thickness_A": 35.3, "surface_cell": {"a": 4.4, "b": 9.1, "gamma": 90.0}}}, "values": {"mean_surface_energy_J_per_m2": 0.56, "ionisation_energy_eV": [4.28, 5.5], "electron_affinity_eV": [2.16, 3.38], "ionisation_energy_hse06_eV": [4.56, 5.75], "electron_affinity_hse06_eV": [1.94, 3.13], "filled_surface_states_above_valence_top_eV": 0.14, "mean_tensile_surface_stress_averaged_over_directions_N_per_m": 0.5, "outer_atoms_move_out_from_slab_middle_A": [{"Ba": -0.29}, {"Zn": -0.52}]}, "ground_state": {"method": "r²SCAN+rVV10", "program": "dft", "energy_above_hull_meV_per_atom": 0, "magnetic_order": "none"}, "run_times": {"this_property": ["The learned potential PET-OMat, first guess at the structure, which DFT may not use (24 atoms): 12 s on 4 vCPUs (AMD EPYC).", "The learned potential PET-OMat, screening and relaxations of candidate slabs, 3 runs (at most 128 atoms): from 61 s (1 face) to 6.5 min (14 faces) on 16 vCPUs, summing to 9.0 min.", "r²SCAN+rVV10 single point, 13 runs (cell with vacuum): from 10 s (48 atoms, 3 k-points) to 1.8 min (72 atoms, 10 k-points) on 16 vCPUs, summing to 11 min.", "r²SCAN+rVV10 single point, 5 runs (24 atoms): from 20 s (30 k-points) to 71 s (6 k-points, cell with vacuum) on 4 vCPUs, summing to 3.7 min.", "r²SCAN+rVV10 single point (48 atoms, 10 k-points, cell with vacuum): 4 s on one H100 GPU.", "r²SCAN+rVV10 relaxation in a fixed cell, 2 runs (cell with vacuum): 84 s (48 atoms, 4 k-points, 4 steps) and 96 s (24 atoms, 8 k-points, 5 steps) on 4 vCPUs.", "r²SCAN+rVV10 relaxation in a fixed cell, 8 runs (cell with vacuum): from 32 s (48 atoms, 4 k-points, 5 steps) to 2.3 min (72 atoms, 4 k-points, 5 steps) on 16 vCPUs, summing to 8.7 min.", "r²SCAN+rVV10 single point with band energies, 5 runs (cell with vacuum): from 72 s (48 atoms, 15 k-points, bands at 21 k-points) to 6.3 min (72 atoms, 10 k-points, bands at 21 k-points) on 16 vCPUs, summing to 15 min.", "r²SCAN+rVV10 single point with band energies (24 atoms, 18 k-points, bands at 1 k-point): 17 s on 4 vCPUs (AMD EPYC).", "HSE06 single point (24 atoms, 18 k-points): 29 s on 32 vCPUs (Intel Xeon).", "HSE06 single point, 5 runs (cell with vacuum): from 64 s (24 atoms, 6 k-points) to 4.4 min (48 atoms, 3 k-points) on 16 vCPUs, summing to 12 min.", "Together these used 15 vCPU-hours and 4 s of an H100.", "These runs were for 5 cuts of its faces together."]}}